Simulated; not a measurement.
{"formula": "AgBiOS", "space_group": "Pcca", "property": "orbital make-up of the electronic states", "method": {"name": "r²SCAN, with Löwdin's projections of the states", "program": "our DFT code", "known_error": "In our tests on 61 crystals, our DFT code and VASP agreed within 0.05 eV on a centre and 1 point on a share nine times in ten, but another choice of orbitals often changes a share by 10 to 60% of itself, and typically moves a centre by 0.1 eV, or by 0.3 for an early metal's d and 0.7 for a metal's p."}, "notes": ["Our DFT code projects the states on free atoms' orbitals, made orthogonal by Löwdin's method, and our own script averages over energy, so counts and shares are approximate.", "A shell's centre is the mean energy of the middle 80% of its filled states, over all its element's atoms, and its marks are the means around their 10% and 90% points. Its count includes its share of the bonds, so a formally empty shell has one too.", "What a shell has below the lowest energy that is counted, as in the 2s bands of N, O and F, is left out, so its count can be short.", "Energies are from the valence-band top, and states are counted down to −12 eV, or −17 for Bi 6s. A shell may have gaps between its marks, so its centre is a mean and needn't be a level. Weight in a distant band can pull a mark far out, and the centre too.", "The shares of the highest filled and the lowest empty state are means over any states that are degenerate with them. Those within 0.3 eV can differ, since a flatter band nearby can outweigh that state.", "The rest of the states lies in shells that aren't named, such as most elements' outer s, or in no orbital, as between the atoms. Most metals' empty p shells aren't projected on, so their neighbours' counts and shares take in part of that weight.", "These states are calculated without spin–orbit coupling, which would split Bi 6p.", "The remaining notes are on the crystal's structure and ground state.", "r²SCAN puts Cu's and Ag's filled d levels too high, so such a compound's gap is typically 0.6 to 1.1 eV too narrow, and can close.", "With spin–orbit coupling a gap in r²SCAN is usually too narrow, so it needn't be nearer the real one than the gap without."], "values": {"filled_shells": {"Ag 4d": {"electrons_per_atom": 9.8, "centre_eV": -3.69, "lower_mark_eV": -4.9, "upper_mark_eV": -2.0}, "Bi 6s": {"electrons_per_atom": 1.8, "centre_eV": -9.31, "lower_mark_eV": -11.2, "upper_mark_eV": -2.1}, "Bi 6p": {"electrons_per_atom": 1.4, "centre_eV": -4.17, "lower_mark_eV": -5.8, "upper_mark_eV": -1.7}, "O 2p": {"electrons_per_atom": 4.9, "centre_eV": -3.64, "lower_mark_eV": -6.9, "upper_mark_eV": -1.7}, "S 3p": {"electrons_per_atom": 4.9, "centre_eV": -2.11, "lower_mark_eV": -5.0, "upper_mark_eV": -0.4}}, "shares_within_0.3_eV_of_the_valence_band_top_percent": {"S 3p": 64, "Ag 4d": 19, "O 2p": 7, "Bi 6s": 5, "Bi 6p": 2, "the rest": 4}, "shares_within_0.3_eV_of_the_conduction_band_bottom_percent": {"Bi 6p": 68, "S 3p": 4, "O 2p": 3, "Ag 4d": 3, "Bi 6s": 2, "the rest": 21}, "shares_of_the_highest_filled_state_percent": {"S 3p": 70, "Ag 4d": 14, "O 2p": 7, "Bi 6s": 6, "Bi 6p": 1, "the rest": 3}, "shares_of_the_lowest_empty_state_percent": {"Bi 6p": 74, "S 3p": 2, "Ag 4d": 2, "the rest": 22}}, "structure": {"cell": {"a": 5.507, "b": 9.437, "c": 5.583}, "sites": [["Ag", "4d", 0.25, 0, 0.1325], ["Bi", "4c", 0, 0.3672, 0.25], ["O", "4e", 0.25, 0.5, 0.0015], ["S", "4c", 0, 0.7933, 0.25]], "relaxed_in": "r²SCAN", "starting_structure": "a calculated one from the Open Quantum Materials Database"}, "ground_state": {"method": "r²SCAN", "program": "our DFT code", "energy_above_hull_meV_per_atom": 0, "magnetic_order": "none"}, "notes_on_the_results": {"notes": ["The remaining notes are on the crystal's structure and ground state.", "The crystal's relaxation began in space group P2_1 with 16 atoms in the primitive cell, and ended within 0.03 Å of the higher symmetry of space group Pcca."]}, "run_times": {"this_property": ["Our DFT code, r²SCAN single point with density of states (16 atoms, 75 k-points, 600-point k-mesh for the density of states): 52 s on 16 vCPUs (AMD EPYC)."]}}